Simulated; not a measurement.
{"formula": "Sm2Bi2Ti3O12", "space_group": "I4/mmm", "property": "relaxed structure and formation energy", "method": {"name": "r²SCAN", "program": "our DFT code", "known_error": "On compounds of trivalent lanthanides with 4f in the core in our tests, it missed measured volumes by 1.5% and five formation enthalpies by 0.1 eV per atom on average. Its competing phases and elements may have used any of our builds. Put on one zero, their energies agreed within 0.13 meV per atom in nine of ten, but about one magnetic run in fifty ended in another state."}, "notes": ["A learned potential took the relaxation's first steps, and DFT finished it. No distortion of lower symmetry was looked for, except any that an order of spins or orbitals brings, so the crystal may be unstable against one.", "The values with spin–orbit coupling rest on a further run, with no atom moved. All the others leave it out. In our tests on four compounds of Pb, formation energies lay 0.12 eV per atom below measured enthalpies on average without the coupling, and 0.03 below with it.", "The hull is built from a list of measured and predicted phases of these elements, in the same method. Most of those were relaxed by a learned potential and then loosely by DFT, which in a few left the potential's cell as it was.", "A label such as Ti1 counts that element's sites, in the structure's order.", "Our list of phases has no other structure of this formula, so none was compared.", "Sm is calculated as trivalent, with its 4f electrons held in the core, so their moment and levels are left out. Its PAW file is pslibrary's, regenerated with an added f projector that was set by agreement with VASP.", "Holding 4f in the core leaves false steps in formation energy from one lanthanide to the next. In our tests against measurement, and relative to La₂O₃, the sesquioxides in plain r²SCAN are bound too weakly by 0.4 eV for each Pr, 0.25 for Nd and 0.1 for Sm, and too strongly by up to 0.1 for Tb to Er and 0.2 for Tm. Gd's and Lu's, with 4f in the valence, are 0.15 and 0.2 too weak on that scale. The steps are smaller in alloys. The energy above the hull mostly cancels these steps. A frozen 4f shell overstates the lanthanides' contraction. In our r²SCAN tests against measured cells, insulators' volumes were typically 2% too large with Pr or Nd and 1 to 2% too small with Dy to Tm, against 0.5% too large with Y, La or Lu. Sm's empty 4f level may really lie below the conduction band, and narrow the gap.", "The gap in r²SCAN is usually too narrow, unless a real 4f level lies inside it.", "Its values with spin–orbit coupling are our DFT code's without it, plus the changes that VASP finds in r²SCAN, since our DFT code can't add it with our PAW files that hold 4f electrons in the core."], "structure": {"cell": {"a": 3.793, "c": 32.663}, "sites": [["Sm", "4e", 0, 0, 0.4343], ["Bi", "4e", 0, 0, 0.289], ["Ti", "2a", 0, 0, 0], ["Ti", "4e", 0, 0, 0.1271], ["O", "4c", 0, 0.5, 0], ["O", "4d", 0, 0.5, 0.25], ["O", "4e", 0, 0, 0.0587], ["O", "4e", 0, 0, 0.1815], ["O", "8g", 0, 0.5, 0.1136]], "relaxed_in": "r²SCAN", "before_relaxation": {"source": "a calculated one from the Materials Project", "space_group": "I4/mmm", "cell": {"a": 3.823, "c": 33.1}, "sites": [["Sm", "4e", 0, 0, 0.4342], ["Bi", "4e", 0, 0, 0.289], ["Ti", "2a", 0, 0, 0], ["Ti", "4e", 0, 0, 0.127], ["O", "4c", 0, 0.5, 0], ["O", "4d", 0, 0.5, 0.25], ["O", "4e", 0, 0, 0.0586], ["O", "4e", 0, 0, 0.1812], ["O", "8g", 0, 0.5, 0.1135]]}}, "values": {"formation_energy_eV_per_atom": -2.946, "energy_above_hull_meV_per_atom": 35, "band_gap_eV": 2.53, "gap_is_direct": false, "least_direct_gap_eV": 2.84, "density_g_per_cm3": 7.45, "volume_Å3_per_atom": 12.37, "magnetic_order_without_4f_moments": "none", "formation_energy_with_spin_orbit_eV_per_atom": -2.903, "band_gap_with_spin_orbit_eV": 2.52, "least_direct_gap_with_spin_orbit_eV": 2.82, "dimensions_of_bonding": 3, "is_polar": false, "nearest_neighbours_Å": {"Ti–O": 1.78, "Bi–O": 2.28, "Sm–O": 2.46}, "neighbours": {"Sm": "12 O (4 at 2.46, 4 at 2.69 and 4 at 2.86 Å) [SmO₁₂ cuboctahedron]", "Bi": "8 O (4 at 2.28 and 4 at 2.85 Å)", "Ti1": "6 O (4 at 1.90 and 2 at 1.92 Å) [TiO₆ octahedron]", "Ti2": "6 O (1 at 1.78, 4 at 1.95 and 1 at 2.23 Å) [TiO₆ octahedron, uneven bonds, angles 77 to 103°]", "O1": "2 Ti at 1.90 Å (180° apart) and 4 Sm at 2.86 Å", "O2": "4 Bi at 2.28 Å", "O3": "2 Ti at 1.92 and 2.23 Å (180° apart) and 4 Sm at 2.69 Å", "O4": "1 Ti at 1.78 Å and 4 Bi at 2.85 Å", "O5": "2 Ti at 1.95 Å (154° apart) and 2 Sm at 2.46 Å"}, "shortest_distances_of_other_pairs_Å": {"Sm–Ti": 3.35, "Bi–Bi": 3.7, "Sm–Sm": 3.79, "Ti–Ti": 3.79, "Bi–Ti": 3.84}, "lowest_mixture_of_other_formulas": [{"formula": "Sm2Ti2O7", "space_group": "P2_1", "share_of_atoms": 0.524, "formation_energy_eV_per_atom": -3.631, "structure_is_by_analogy": true}, {"formula": "SmBi7Ti6O24", "space_group": "P1", "share_of_atoms": 0.377, "formation_energy_eV_per_atom": -2.468, "structure_is_by_analogy": true}, {"formula": "Bi12TiO20", "space_group": "I23", "share_of_atoms": 0.098, "formation_energy_eV_per_atom": -1.485, "structure_is_from": "the Materials Project"}], "energy_above_that_mixture_meV_per_atom": 35}, "notes_on_the_results": {"notes": ["Through its 12 O, Sm shares faces with 5 Sm and 8 Ti, and corners with 8 Sm. Through its 8 O, Bi shares faces with 4 Bi, edges with 4 Bi, and corners with 4 Bi and 4 Ti. Through its 6 O, Ti1 shares faces with 8 Sm, and corners with 6 Ti (Ti–O–Ti 180°). Through its 6 O, Ti2 shares faces with 4 Sm, and corners with 4 Bi and 5 Ti (Ti–O–Ti 154 to 180°).", "The strongest bonds, judged by their lengths, form layers, but the longer bonds between those, of which the shortest is Bi–O at 2.85 Å, add up to enough for the network to count as three-dimensional.", "The formation energy is relative to rhombohedral Sm, rhombohedral Bi, ω-Ti (lower in r²SCAN than its usual form) and O₂ molecules.", "The relaxed crystal is itself among the listed phases, one from the Materials Project, and the Materials Project or the COD lists a sample in its space group.", "No moments survive from a start with parallel spins.", "The band gap is indirect, from the zone-boundary point k = (0.5, 0.5, 0) to the zone-boundary point k = (0, 0, 1). The least direct gap lies at the zone-boundary point k = (0, 0, 1). Here k is in the reciprocal axes of the conventional cell.", "In VASP's r²SCAN, the gap with spin–orbit coupling is 2.51 eV, against 2.51 eV without it."]}, "run_times": {"relaxation_and_ground_state": ["The learned potential PET-OMat, first guess at the structure, which DFT may not use (19 atoms): 9 s on 4 vCPUs (Intel Xeon).", "Our DFT code, r²SCAN single point (19 atoms, 49 k-points, spin-polarised): 23 s on 4 vCPUs (Intel Xeon 6975P-C).", "Our DFT code, r²SCAN relaxation, 2 runs (19 atoms): 35 s (49 k-points, 10 steps) and 37 s (200 k-points, 2 steps) on 4 vCPUs (Intel Xeon Platinum 8488C).", "Our DFT code, r²SCAN single point with band energies (19 atoms, 49 k-points, bands at 44 k-points): 13 s on 4 vCPUs (Intel Xeon 6975P-C).", "Our DFT code, r²SCAN single point with band energies (19 atoms, 49 k-points, bands at 11 k-points): 3 s on one H100 GPU."]}}